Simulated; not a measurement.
{"formula": "Cs4HTeCl", "space_group": "I4mm", "property": "refractive index and optical absorption", "method": {"name": "r²SCAN+rVV10 by independent particles, moved to HSE06's gap, without excitons, local fields, phonons or spin–orbit coupling", "program": "dft", "known_error": "In our tests on 54 crystals with direct gaps over 1.2 eV, it missed the refractive index measured below the gap by 3% on average, while Abbe numbers were about a quarter too high, and absorption near the edge was often only half the measured."}, "notes": ["If p, d or f levels of Te form a band edge, spin–orbit coupling mixes them, which can shrink the spread between polarisations.", "The onsets share the error of HSE06's gap. In our tests on 150 semiconductors to which it gave 1 to 4 eV, HSE06 missed the measured gap by 0.3 eV on average, and was up to about 1 eV too narrow in ionic ones.", "The remaining notes are on the crystal's structure and ground state.", "The gap in r²SCAN+rVV10 is typically 20 to 30% too narrow, by our tests.", "With spin–orbit coupling a gap in r²SCAN+rVV10 is usually too narrow, so it needn't be nearer the real one than the gap without."], "caution": "Some of these results are doubtful; see the notes after them.", "structure": {"cell": {"a": 5.567, "c": 19.334}, "sites": [["Cs", "2a", 0, 0, 0], ["Cs", "2a", 0, 0, 0.3556], ["Cs", "4b", 0, 0.5, 0.1785], ["H", "2a", 0, 0, 0.2071], ["Te", "2a", 0, 0, 0.5445], ["Cl", "2a", 0, 0, 0.8134]], "relaxed_in": "r²SCAN+rVV10", "starting_structure": "a calculated one from the Alexandria database"}, "values": {"refractive_index_at_long_wavelengths": 1.84, "electronic_permittivity": 3.38, "refractive_index_at_589_nm": 1.93, "refractive_index_at_589_nm_by_polarisation": {"across c": 1.93, "along c": 1.94}, "birefringence_at_long_wavelengths": 0.012, "birefringence_at_589_nm": 0.009, "abbe_number": 10, "onset_of_direct_absorption_at_1_per_μm_eV": 2.8, "onset_above_band_gap_eV": 0.04, "onset_of_direct_absorption_at_10_per_μm_eV": 3.72, "direct_absorption_at_589_nm_per_μm": 0, "efficiency_of_an_ideal_solar_cell_0.5_μm_thick_by_direct_absorption_percent": 6.7}, "ground_state": {"method": "r²SCAN+rVV10", "program": "dft", "energy_above_hull_meV_per_atom": 83, "magnetic_order": "none"}, "notes_on_the_results": {"notes": ["Every transition is moved up by 0.48 eV, which makes the least direct gap 2.75 eV, as in HSE06. That is also its band gap.", "The transition across r²SCAN+rVV10's least direct gap, at Γ, is allowed: its Kane energy 2|p|²/m is 1.31 eV, as a mean over polarisations (2.0 across c and 0.00 along c). That is summed over the 2 transitions within about 0.03 eV of the lowest.", "Some polarisation reaches 1 per μm at 2.78 eV, and at 3.21 eV all of them do, a spread of 0.44 eV. By axis, it is first reached at 2.78 eV across c and 3.21 eV along c.", "Up to 10 eV, the mean ε₂, smoothed by 0.1 eV, has peaks of 4.0 at 4.7 eV, 3.2 at 6.2 eV and 3.0 at 6.8 eV.", "Sunlight (AM1.5G) offers 3.5 mA/cm² above the band gap of 2.75 eV, of which a film 500 nm thick on a mirror, with no reflection at its front, absorbs 3.0. With only the radiative loss of a perfect absorber with that gap, a film's efficiency would be 6.7%.", "Spin–orbit coupling, which is left out, narrows the least direct gap by 0.23 eV, and may move the onsets by as much. The Abbe number would be lower, with the edge so near to blue light."]}, "run_times": {"this_property": ["HSE06 single point with band energies (7 atoms, 32 k-points, bands at 2 k-points): 13 s on 16 vCPUs (AMD EPYC).", "r²SCAN+rVV10 single point with independent-particle optics (7 atoms, 75 k-points, 80 bands, k·p interpolation between the k-points): 34 s on 4 vCPUs (Intel Xeon).", "r²SCAN+rVV10 single point with independent-particle optics (7 atoms, 75 k-points, 1 k-point for the optics, 17 empty bands): 21 s on 4 vCPUs (Intel Xeon).", "Together these used 7.1 vCPU-minutes."]}}